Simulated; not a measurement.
{"formula": "K4MnRu4(CO3)8·8H2O", "space_group": "P-1", "property": "orbital make-up of the electronic states", "method": {"name": "r²SCAN+U+rVV10 (U = 1.7 eV on Mn), with Löwdin's projections of the states", "program": "our DFT code", "known_error": "In our tests on eleven compounds of Cr to Ni, VASP's U, which acts on other orbitals than our DFT code's, gave the d states 1 to 9 points more of the valence edge, in one made the lowest empty state another band's, and moved the d states' centre up by up to 0.4 eV and the anion's p down by up to 0.6 in the five where those were compared, while another choice of orbitals often changes a share by 10 to 60% of itself."}, "notes": ["Our DFT code projects the states on free atoms' orbitals, made orthogonal by Löwdin's method, and our own script averages over energy, so counts and shares are approximate.", "A shell's centre is the mean energy of the middle 80% of its filled states, over all its element's atoms, and its marks are the means around their 10% and 90% points. Its count includes its share of the bonds, so a formally empty shell has one too.", "What a shell has below the lowest energy that is counted, as in the 2s bands of N, O and F, is left out, so its count can be short.", "Energies are from the valence-band top, and states are counted down to −12 eV, or −17 for K 3p. A shell may have gaps between its marks, so its centre is a mean and needn't be a level. Weight in a distant band can pull a mark far out, and the centre too.", "The U lowers the filled states of the shell that it acts on and raises the empty ones, so these figures depend on its size.", "The shares of the highest filled and the lowest empty state are means over any states that are degenerate with them. Those within 0.3 eV can differ, since a flatter band nearby can outweigh that state.", "The rest of the states lies in shells that aren't named, such as most elements' outer s, or in no orbital, as between the atoms. Most metals' empty p shells aren't projected on, so their neighbours' counts and shares take in part of that weight.", "The remaining notes are on the crystal's structure and ground state.", "r²SCAN+U+rVV10 can choose the wrong magnetic order, or give one to a crystal that really has none."], "caution": "The crystal's structure or ground state is in some doubt; see the notes after the results.", "structure": {"cell": {"a": 8.611, "b": 8.868, "c": 9.786, "alpha": 91.09, "beta": 109.57, "gamma": 91.75}, "sites": [["K", "2i", 0.1495, 0.8532, 0.6716], ["K", "2i", 0.1963, 0.6043, 0.2697], ["Mn", "1a", 0, 0, 0], ["Ru", "2i", 0.4571, 0.0523, 0.586], ["Ru", "2i", 0.462, 0.4507, 0.0892], ["H", "2i", 0.0214, 0.3047, 0.0709], ["H", "2i", 0.107, 0.2039, 0.6584], ["H", "2i", 0.0882, 0.3499, 0.5738], ["H", "2i", 0.1402, 0.2815, 0.9809], ["H", "2i", 0.2709, 0.5234, 0.6267], ["H", "2i", 0.3154, 0.0523, 0.9925], ["H", "2i", 0.3048, 0.9373, 0.1079], ["H", "2i", 0.3176, 0.4052, 0.5303], ["C", "2i", 0.1891, 0.973, 0.3243], ["C", "2i", 0.1889, 0.5818, 0.8711], ["C", "2i", 0.4094, 0.2412, 0.8441], ["C", "2i", 0.4567, 0.261, 0.3634], ["O", "2i", 0.0252, 0.2747, 0.6088], ["O", "2i", 0.0394, 0.2421, 0.9922], ["O", "2i", 0.0445, 0.6211, 0.8078], ["O", "2i", 0.051, 0.992, 0.2306], ["O", "2i", 0.2187, 0.0156, 0.4583], ["O", "2i", 0.2289, 0.5163, 0.9954], ["O", "2i", 0.2316, 0.4747, 0.5308], ["O", "2i", 0.2561, 0.9609, 0.0055], ["O", "2i", 0.3049, 0.908, 0.2879], ["O", "2i", 0.3026, 0.6085, 0.8125], ["O", "2i", 0.355, 0.1231, 0.7656], ["O", "2i", 0.3909, 0.2525, 0.9708], ["O", "2i", 0.4071, 0.3747, 0.2882], ["O", "2i", 0.4418, 0.2546, 0.4916], ["O", "2i", 0.4769, 0.8496, 0.6831], ["O", "2i", 0.4821, 0.3496, 0.7995]], "relaxed_in": "r²SCAN+U+rVV10 (U = 1.7 eV on Mn)", "starting_structure": "a measured one from the Crystallography Open Database"}, "values": {"filled_shells": {"K 3p": {"electrons_per_atom": 6.0, "centre_eV": -12.6, "lower_mark_eV": -12.7, "upper_mark_eV": -12.5}, "Mn 3d": {"electrons_per_atom": 5.2, "centre_eV": -2.54, "lower_mark_eV": -5.4, "upper_mark_eV": -0.7}, "Ru 4d": {"electrons_per_atom": 6.4, "centre_eV": -2.67, "lower_mark_eV": -7.3, "upper_mark_eV": -0.3}, "H 1s": {"electrons_per_atom": 0.4, "centre_eV": -8.43, "lower_mark_eV": -9.7, "upper_mark_eV": -5.5}, "C 2p": {"electrons_per_atom": 1.4, "centre_eV": -7.64, "lower_mark_eV": -8.9, "upper_mark_eV": -5.7}, "O 2p": {"electrons_per_atom": 4.8, "centre_eV": -5.11, "lower_mark_eV": -9.1, "upper_mark_eV": -2.5}}, "shares_within_0.3_eV_of_the_valence_band_top_percent": {"Ru 4d": 76, "O 2p": 18, "C 2p": 5, "the rest": 1}, "shares_within_0.3_eV_of_the_conduction_band_bottom_percent": {"Ru 4d": 78, "O 2p": 20, "the rest": 1}, "shares_of_the_highest_filled_state_percent": {"Ru 4d": 72, "O 2p": 21, "C 2p": 7, "the rest": 1}, "shares_of_the_lowest_empty_state_percent": {"Ru 4d": 78, "O 2p": 21, "the rest": 1}, "other_spins_edge_below_the_valence_band_top_eV": 0.25, "other_spins_edge_above_the_conduction_band_bottom_eV": 1.81, "top_and_bottom_have_opposite_spins": false}, "ground_state": {"method": "r²SCAN+U+rVV10", "program": "our DFT code", "energy_above_hull_meV_per_atom": 3, "magnetic_order": "ferromagnetic", "kind_of_order_is_decided_in_this_method": false}, "notes_on_the_results": {"notes": ["The highest energy at which K 3p holds most of the states is −12.50 eV, and the next band begins 1.85 eV above that.", "The remaining notes are on the crystal's structure and ground state.", "The magnetic order is undecided, since the lowest states are too close to rank with confidence.", "The crystal has moments on Ru, which has no U, and in our tests on such compounds the gap in r²SCAN+U+rVV10 was typically a third of HSE06's.", "The ground state leaves out spin–orbit coupling, which is strong on Ru, and can change or remove the moments, and with them the order and any gap."]}, "run_times": {"this_property": ["Our DFT code, r²SCAN+U+rVV10 single point with density of states (65 atoms, 4×4×4 k-mesh, 294-point k-mesh for the density of states, spin-polarised): 12 min on 16 vCPUs (AMD EPYC)."]}}